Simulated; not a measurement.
{"formula": "Au3Bi2Sb2", "space_group": "C2/m", "property": "Bader charges", "method": {"name": "r²SCAN+rVV10, with Bader's analysis of the density", "program": "our DFT code", "known_error": "In our tests on over 100 crystals, our DFT code's and VASP's mean charges of an element differed by 0.01 e in the median, and by about 0.3 e at most, in perchlorates, where our DFT code's match a calculation with all the electrons."}, "notes": ["Sites are numbered by element in the order of the structure's list, and are given only where an element's atoms differ by 0.05 e or more.", "A Bader charge is not an oxidation state: in a salt it's usually smaller, and in an alloy it also counts how the atoms share the space.", "Our own script averages the atoms' charges, and gives any maximum of the density on a bond between two like atoms of a non-metal or metalloid to those atoms.", "Electrons between the atoms, as in an electride, count as an atom's unless the density has a maximum there.", "The values leave out spin–orbit coupling."], "values": {"mean_charges_e": {"Au": -0.59, "Bi": 0.58, "Sb": 0.31}, "charges_of_unlike_sites_e": {"Au1": -0.52, "Au2": -0.63}, "mean_basin_volumes_Å3": {"Au": 24.0, "Bi": 27.4, "Sb": 26.9}}, "structure": {"cell": {"a": 13.674, "b": 4.351, "c": 6.075, "beta": 91.13}, "sites": [["Au", "2a", 0, 0, 0], ["Au", "4i", 0.1764, 0, 0.7427], ["Bi", "4i", 0.1913, 0, 0.2587], ["Sb", "4i", 0.454, 0, 0.2794]], "relaxed_in": "r²SCAN+rVV10", "starting_structure": "a calculated one from the Alexandria database"}, "ground_state": {"method": "r²SCAN+rVV10", "program": "our DFT code", "energy_above_hull_meV_per_atom": 46, "magnetic_order": "none"}, "run_times": {"this_property": ["Our DFT code, r²SCAN+rVV10 single point with Bader charges (7 atoms, 480 k-points): 11 s on 16 vCPUs (AMD EPYC)."]}}